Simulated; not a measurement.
{"material": "amorphous Hf₅₁Zr₃₇Al₁₂ oxide", "family": "amorphous high-κ oxides", "design": {"base": "Hf", "second": "Zr", "second_percent": 37, "third": "Al", "third_percent": 12, "fourth": null, "fourth_percent": 0, "nitrogen": 0}, "nominal_atomic_percent": {"Al": 4.08, "Hf": 17.35, "O": 65.99, "Zr": 12.59}, "method": "One cell of this glass, which learned potentials quenched from the melt and DFT then relaxed. One cell's values scatter about the glass's. Springs kept the hot anions from pairing. So fast a quench leaves more disorder than a real glass has, and the composition may really crystallise or unmix. VASP then calculated the cells in r²SCAN+rVV10 at one k-point, without spin. A cell counts as relaxed if no force is over 0.15 eV/Å. A learned potential proposes how the ions follow a strain or a field, and directions in which it slides are pinned. That can leave one cell's modulus a fifth too high. The moduli are Voigt's averages, an upper bound. Neighbours are counted within 1.32 times the cation's usual distance to its three nearest anions, and their means are over the cations. The mean bond length averages each kind of bond's median. The formation energy is from the elements' crystals and molecules, whose runs had their own cutoff and k-meshes, with no correction. The electrons' responses are plain r²SCAN's. The spectrum is of independent electrons on a finer mesh, with the empty bands raised by HSE06's shift. Tauc's line is fitted where α is 30,000 to 200,000 per cm, and no gap is given where it ends well below the cells' lowest transitions. The index is at 633 nm, from ε∞ in a finite field, with that spectrum's dispersion.", "check_against_measurements": {"summary": "Against measurements on dense films and bulk glasses of oxides and oxynitrides, this method's mean error, and its root-mean-square error in a change, were: density 1% low and 5% (45 cases); Young's modulus 18% low and 21% (29 cases); index 1% high and 3% (34 cases); dielectric constant κ 3% low and 37% (76 cases); Tauc gap 13% low and 23% (31 cases, and 1 with no value). Over amorphous materials of all sorts, they were 1% high and 2% for 50 bond lengths, and 1% high and 13% for 53 coordination numbers. No formation energy or thermal conductivity was compared.", "properties": {"density": {"bar": "met", "least_change_taken_as_resolved": "12%"}, "Young's modulus": {"bar": "missed, with an error in a change of 21% (23% among films), against a bar of 11% and 64% for predicting no change", "least_change_taken_as_resolved": "26%"}, "refractive index": {"bar": "missed, with an error in a change of 4.1% among films, against a bar of 3.5% and 19% for predicting no change", "least_change_taken_as_resolved": "7%"}, "dielectric constant κ": {"bar": "missed, with an error in a change of 37% (45% among films), against a bar of 15% and 90% for predicting no change", "least_change_taken_as_resolved": "57%"}, "Tauc gap": {"bar": "missed, with an error in a change of 23%, against a bar of 9% and 39% for predicting no change", "least_change_taken_as_resolved": "26%"}, "mean bond length": {"bar": "missed, with an error in a change of 2.7% among films, against a bar of 2% and 22% for predicting no change", "least_change_taken_as_resolved": "4%"}, "mean coordination number": {"bar": "missed, with an error in a change of 13% (15% among films), against a bar of 10% and 69% for predicting no change", "least_change_taken_as_resolved": "17%"}}}, "known_limit": "In the comparison with measurements, five of nine films with much La or Zr had a calculated κ of 1.6 to 1.8 times the measured one, though two of LaLuO₃ had a third too little. So a rise in κ that comes from adding either may not be real.", "atoms_in_the_cell": {"Al": 4, "Hf": 18, "O": 66, "Zr": 12}, "density_g_per_cm3": 7.578, "youngs_modulus_gpa": 139.715, "mean_coordination": 6.294, "mean_bond_length_angstrom": 2.097, "formation_energy_ev_per_atom": -3.652, "static_dielectric_constant": 21.177, "refractive_index": 2.11, "tauc_gap_ev": 5.358, "bulk_modulus_gpa": 140.953, "shear_modulus_gpa": 52.336, "electronic_dielectric_constant": 4.32, "hse06_gap_between_levels_at_gamma_ev": 5.428, "failures": [], "structure_from_the_learned_potential": {"cubic_cell_side_angstrom": 10.64, "positions_angstrom": {"Al": [[7.646, 6.177, 10.447], [9.04, 3.707, 9.215], [3.013, 5.945, 3.157], [6.226, 5.197, 8.144]], "Hf": [[5.402, 8.881, 3.432], [1.061, 3.71, 6.611], [7.056, 1.363, 6.913], [8.28, 4.526, 5.233], [1.812, 9.953, 2.465], [4.369, 10.453, 9.266], [3.625, 9.907, 5.842], [4.785, 4.898, 0.213], [6.873, 1.692, 10.16], [3.995, 2.639, 7.738], [1.355, 5.562, 8.979], [10.62, 5.149, 1.818], [7.39, 3.6, 2.15], [3.223, 7.819, 0.366], [9.911, 1.354, 1.236], [10.151, 8.405, 0.319], [9.975, 0.715, 8.33], [7.698, 0.771, 3.978]], "O": [[3.146, 6.14, 9.785], [6.326, 7.82, 1.966], [8.654, 1.972, 2.657], [3.303, 0.904, 6.92], [10.379, 6.864, 3.062], [5.636, 1.503, 8.499], [5.936, 6.323, 9.654], [2.184, 3.59, 8.477], [10.356, 8.133, 6.31], [0.756, 10.45, 7.139], [6.76, 5.301, 1.156], [3.89, 2.892, 3.36], [8.727, 8.748, 1.764], [8.515, 3.103, 0.27], [5.095, 6.455, 7.328], [7.822, 7.947, 10.07], [0.576, 1.01, 3.144], [1.862, 9.963, 4.566], [0.06, 1.772, 9.943], [2.731, 1.061, 1.8], [0.22, 10.212, 1.176], [9.366, 10.444, 4.646], [0.509, 2.973, 1.565], [6.928, 4.588, 6.618], [4.946, 8.678, 10.34], [7.874, 5.014, 9.095], [2.602, 8.313, 6.726], [1.521, 2.504, 4.99], [2.143, 6.939, 4.353], [3.218, 1.507, 9.492], [5.411, 2.383, 6.2], [3.288, 3.666, 0.765], [3.444, 4.071, 6.272], [0.41, 7.253, 9.333], [8.269, 2.175, 8.525], [6.613, 10.084, 9.279], [10.384, 4.32, 8.219], [4.558, 8.176, 5.064], [8.078, 2.347, 5.411], [1.686, 4.782, 2.941], [6.491, 10.478, 2.556], [6.71, 10.566, 5.55], [3.654, 9.027, 2.105], [1.573, 5.876, 6.873], [6.248, 2.273, 3.429], [4.38, 0.038, 4.004], [5.34, 0.492, 0.436], [10.567, 2.049, 6.848], [8.528, 10.52, 7.243], [10.38, 4.646, 5.394], [9.014, 4.645, 2.88], [3.839, 6.251, 1.626], [4.27, 5.568, 4.335], [2.604, 9.213, 9.463], [5.871, 2.903, 0.881], [0.774, 4.714, 10.63], [8.689, 6.556, 4.917], [8.216, 0.454, 0.37], [6.772, 4.661, 3.887], [4.826, 9.433, 7.556], [7.545, 7.743, 7.25], [10.262, 9.615, 9.319], [1.377, 8.075, 1.228], [5.092, 4.028, 8.952], [9.254, 6.359, 0.778], [7.356, 8.481, 4.157]], "Zr": [[1.911, 2.677, 3.035], [1.905, 2.733, 10.377], [8.2, 7.076, 2.855], [3.554, 6.519, 6.066], [5.092, 3.723, 4.756], [1.122, 8.711, 8.033], [0.247, 6.638, 5.063], [6.121, 8.109, 8.505], [6.924, 9.379, 0.638], [4.809, 1.242, 2.314], [0.448, 0.693, 5.244], [8.394, 8.827, 5.915]]}}, "structure_relaxed_by_dft": {"cubic_cell_side_angstrom": 10.623, "positions_angstrom": {"Al": [[7.639, 6.167, 10.423], [9.023, 3.704, 9.198], [3.015, 5.947, 3.151], [6.211, 5.192, 8.126]], "Hf": [[5.394, 8.864, 3.427], [1.066, 3.697, 6.595], [7.032, 1.345, 6.909], [8.278, 4.527, 5.221], [1.803, 9.918, 2.471], [4.356, 10.438, 9.271], [3.636, 9.906, 5.833], [4.778, 4.887, 0.219], [6.854, 1.697, 10.138], [3.984, 2.631, 7.723], [1.366, 5.552, 8.958], [10.609, 5.14, 1.815], [7.387, 3.589, 2.154], [3.222, 7.811, 0.36], [9.904, 1.338, 1.24], [10.14, 8.384, 0.313], [9.945, 0.708, 8.318], [7.68, 0.782, 3.977]], "O": [[3.159, 6.12, 9.772], [6.299, 7.8, 1.955], [8.637, 1.961, 2.648], [3.242, 0.936, 6.865], [10.354, 6.846, 3.047], [5.612, 1.495, 8.49], [5.927, 6.31, 9.645], [2.188, 3.592, 8.462], [10.345, 8.121, 6.299], [0.737, 10.432, 7.134], [6.78, 5.305, 1.167], [3.884, 2.887, 3.376], [8.706, 8.717, 1.759], [8.508, 3.106, 0.268], [5.09, 6.463, 7.326], [7.811, 7.932, 10.046], [0.568, 1.005, 3.125], [1.866, 9.95, 4.559], [0.06, 1.752, 9.935], [2.725, 1.046, 1.8], [0.211, 10.172, 1.183], [9.347, 10.429, 4.642], [0.497, 2.976, 1.558], [6.883, 4.577, 6.584], [4.952, 8.666, 10.328], [7.856, 5.005, 9.064], [2.61, 8.316, 6.721], [1.499, 2.517, 4.962], [2.144, 6.949, 4.334], [3.204, 1.503, 9.465], [5.395, 2.365, 6.196], [3.29, 3.637, 0.782], [3.435, 4.067, 6.258], [0.423, 7.242, 9.326], [8.248, 2.172, 8.509], [6.622, 10.084, 9.263], [10.376, 4.31, 8.22], [4.559, 8.165, 5.069], [8.062, 2.341, 5.409], [1.693, 4.781, 2.937], [6.48, 10.461, 2.552], [6.684, 10.538, 5.532], [3.647, 9.006, 2.1], [1.566, 5.88, 6.862], [6.242, 2.278, 3.437], [4.378, 0.038, 3.992], [5.333, 0.503, 0.433], [10.553, 2.046, 6.839], [8.504, 10.495, 7.228], [10.362, 4.64, 5.399], [9.012, 4.62, 2.899], [3.846, 6.235, 1.62], [4.268, 5.563, 4.325], [2.602, 9.202, 9.457], [5.86, 2.902, 0.893], [0.799, 4.722, 10.621], [8.681, 6.546, 4.913], [8.206, 0.461, 0.372], [6.769, 4.669, 3.873], [4.818, 9.457, 7.549], [7.544, 7.734, 7.247], [10.239, 9.596, 9.307], [1.383, 8.043, 1.23], [5.092, 4.012, 8.942], [9.24, 6.333, 0.766], [7.325, 8.443, 4.151]], "Zr": [[1.913, 2.676, 3.016], [1.893, 2.729, 10.358], [8.157, 7.036, 2.833], [3.553, 6.526, 6.057], [5.099, 3.725, 4.763], [1.107, 8.69, 8.004], [0.251, 6.63, 5.048], [6.117, 8.106, 8.499], [6.924, 9.369, 0.639], [4.798, 1.251, 2.309], [0.455, 0.701, 5.236], [8.383, 8.801, 5.89]]}}, "run_times": ["melt and quench on the learned potential PET-MAD-S 1.6 (with VASP's single points, to correct its pressure), 6 runs (97 to 100 atoms): 5,857 to 8,966 s each on 4 vCPUs (AMD EPYC).", "r²SCAN+rVV10 relaxation in VASP, 6 runs (97 to 100 atoms): 209 to 428 s each on 16 vCPUs (AMD EPYC, Intel Xeon).", "r²SCAN response to a field in VASP, 4 runs (97 to 100 atoms): 1,345 to 2,292 s each on 16 vCPUs (AMD EPYC).", "r²SCAN+rVV10 force constants in VASP, 4 runs (97 to 100 atoms): 512 to 853 s each on 16 vCPUs (AMD EPYC, Intel Xeon).", "r²SCAN+rVV10 elastic constants in VASP, 6 runs (97 to 100 atoms): 871 to 1,222 s each on 16 vCPUs (AMD EPYC).", "HSE06 levels in VASP, 4 runs (97 to 100 atoms): 189 to 272 s each on 16 vCPUs (AMD EPYC, Intel Xeon).", "r²SCAN optical spectrum in VASP, 4 runs (97 to 100 atoms): 585 to 787 s each on 16 vCPUs (AMD EPYC)."]}